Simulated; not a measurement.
{"material": "amorphous Zr₇₅Al₁₃Si₁₂ oxide", "family": "amorphous high-κ oxides", "design": {"base": "Zr", "second": "Si", "second_percent": 12, "third": "Al", "third_percent": 13, "fourth": null, "fourth_percent": 0, "nitrogen": 0}, "nominal_atomic_percent": {"Al": 4.43, "O": 65.93, "Si": 4.09, "Zr": 25.55}, "method": "One cell of this glass, which learned potentials quenched from the melt and DFT then relaxed. One cell's values scatter about the glass's. Springs kept the hot anions from pairing. So fast a quench leaves more disorder than a real glass has, and the composition may really crystallise or unmix. VASP then calculated the cells in r²SCAN+rVV10 at one k-point, without spin. A learned potential proposes how the ions follow a strain or a field, and directions in which it slides are pinned. That can leave one cell's modulus a fifth too high. The moduli are Voigt's averages, an upper bound. Neighbours are counted within 1.32 times the cation's usual distance to its three nearest anions, and their means are over the cations. The mean bond length averages each kind of bond's median. The formation energy is from the elements' crystals and molecules, with no correction. The electrons' responses are plain r²SCAN's. The spectrum is of independent electrons on a finer mesh, with the empty bands raised by HSE06's shift. Tauc's line is fitted where α is 30,000 to 200,000 per cm, and no gap is given where it ends well below the cells' lowest transitions. The index is at 633 nm, from ε∞ in a finite field, with that spectrum's dispersion.", "check_against_measurements": {"summary": "Against measurements on dense films and bulk glasses of oxides and oxynitrides, this method's mean error, and its root-mean-square error in a change, were: density 1% low and 5% (45 cases); Young's modulus 18% low and 21% (29 cases); index 1% high and 3% (34 cases); dielectric constant κ 3% low and 37% (76 cases); Tauc gap 13% low and 23% (31 cases, and 1 with no value). Over amorphous materials of all sorts, they were 1% high and 2% for 50 bond lengths, and 1% high and 13% for 53 coordination numbers. No formation energy or thermal conductivity was compared.", "properties": {"density": {"bar": "met", "least_change_taken_as_resolved": "12%"}, "Young's modulus": {"bar": "missed, with an error in a change of 21% (23% among films), against a bar of 11% and 64% for predicting no change", "least_change_taken_as_resolved": "26%"}, "refractive index": {"bar": "missed, with an error in a change of 4.1% among films, against a bar of 3.5% and 19% for predicting no change", "least_change_taken_as_resolved": "7%"}, "dielectric constant κ": {"bar": "missed, with an error in a change of 37% (45% among films), against a bar of 15% and 90% for predicting no change", "least_change_taken_as_resolved": "57%"}, "Tauc gap": {"bar": "missed, with an error in a change of 23%, against a bar of 9% and 39% for predicting no change", "least_change_taken_as_resolved": "26%"}, "mean bond length": {"bar": "missed, with an error in a change of 2.7% among films, against a bar of 2% and 22% for predicting no change", "least_change_taken_as_resolved": "4%"}, "mean coordination number": {"bar": "missed, with an error in a change of 13% (15% among films), against a bar of 10% and 69% for predicting no change", "least_change_taken_as_resolved": "17%"}}}, "known_limit": "In the comparison with measurements, five of nine films with much La or Zr had a calculated κ of 1.6 to 1.8 times the measured one, though two of LaLuO₃ had a third too little. So a rise in κ that comes from adding either may not be real.", "atoms_in_the_cell": {"Al": 4, "O": 66, "Si": 4, "Zr": 26}, "density_g_per_cm3": 4.896, "youngs_modulus_gpa": 117.834, "mean_coordination": 5.882, "mean_bond_length_angstrom": 2.044, "formation_energy_ev_per_atom": -3.518, "bulk_modulus_gpa": 108.446, "shear_modulus_gpa": 44.671, "failures": [], "structure_from_the_learned_potential": {"cubic_cell_side_angstrom": 10.785, "positions_angstrom": {"Al": [[6.58, 10.485, 7.374], [10.621, 6.283, 10.268], [0.054, 10.387, 4.466], [8.223, 6.962, 1.215]], "O": [[9.338, 5.662, 9.235], [6.539, 5.822, 9.876], [3.236, 0.965, 2.257], [10.133, 0.854, 9.121], [1.139, 9.668, 5.81], [2.686, 3.555, 0.818], [6.609, 4.271, 3.396], [6.006, 1.391, 7.482], [5.756, 7.05, 3.419], [6.203, 3.341, 9.139], [5.445, 2.188, 0.988], [3.343, 8.039, 3.173], [0.817, 1.256, 4.859], [8.745, 2.504, 5.475], [5.005, 9.674, 1.524], [5.493, 7.145, 7.989], [1.637, 8.513, 0.748], [8.23, 2.488, 0.102], [0.274, 6.727, 2.844], [4.232, 6.245, 1.521], [6.403, 1.82, 4.942], [3.082, 2.158, 6.212], [3.365, 5.36, 7.203], [7.324, 4.994, 7.456], [3.658, 5.606, 4.137], [4.997, 9.781, 7.689], [2.565, 10.717, 0.025], [0.15, 9.255, 8.768], [8.43, 6.881, 2.99], [3.669, 10.494, 4.787], [1.432, 7.123, 5.23], [8.264, 5.216, 1.0], [8.104, 7.268, 5.647], [9.99, 8.847, 3.96], [9.898, 10.149, 0.871], [1.244, 4.481, 6.273], [0.158, 2.124, 7.149], [3.109, 2.682, 9.14], [8.687, 2.946, 8.278], [5.244, 3.907, 6.418], [4.076, 2.866, 3.937], [9.767, 3.344, 2.593], [9.667, 4.944, 4.703], [10.296, 6.733, 6.876], [3.884, 8.342, 9.919], [2.293, 10.769, 8.117], [9.601, 10.697, 5.919], [9.739, 0.517, 3.353], [9.71, 7.562, 0.393], [4.834, 8.129, 5.654], [0.353, 3.432, 9.364], [1.262, 6.413, 9.177], [1.572, 3.487, 3.911], [7.62, 1.585, 2.706], [6.868, 8.034, 0.85], [2.927, 8.129, 7.315], [4.752, 0.798, 9.717], [0.672, 5.144, 0.535], [7.044, 9.974, 5.771], [1.434, 9.832, 3.2], [7.35, 10.616, 0.523], [8.243, 8.285, 8.768], [3.947, 5.409, 9.747], [7.176, 9.637, 3.068], [0.535, 1.935, 1.243], [7.635, 0.012, 8.762]], "Si": [[4.584, 8.265, 7.279], [4.24, 6.651, 3.077], [6.603, 9.558, 1.523], [10.198, 2.409, 8.582]], "Zr": [[3.007, 9.729, 1.825], [8.441, 4.782, 3.055], [5.246, 5.077, 8.15], [8.064, 0.658, 4.554], [3.828, 1.247, 7.856], [2.746, 1.339, 4.238], [0.912, 3.7, 1.979], [7.931, 4.311, 9.87], [1.53, 6.359, 7.1], [8.43, 6.72, 7.636], [5.851, 2.534, 3.035], [0.045, 8.503, 2.053], [6.624, 1.432, 9.97], [3.563, 1.749, 0.337], [5.025, 6.923, 10.65], [2.116, 4.416, 9.865], [9.152, 9.761, 9.772], [7.061, 2.971, 6.646], [2.772, 8.725, 5.056], [0.311, 0.017, 7.265], [10.162, 6.974, 4.706], [3.308, 4.162, 5.455], [10.77, 3.165, 5.298], [6.767, 8.246, 4.57], [2.145, 9.196, 9.558], [9.402, 1.334, 1.546]]}}, "structure_relaxed_by_dft": {"cubic_cell_side_angstrom": 10.736, "positions_angstrom": {"Al": [[6.768, 10.313, 7.574], [10.633, 6.45, 10.218], [10.625, 10.073, 4.126], [8.438, 6.911, 1.433]], "O": [[9.171, 6.058, 9.317], [6.505, 5.91, 9.903], [2.983, 1.04, 2.207], [10.347, 0.937, 8.653], [2.38, 10.33, 5.751], [2.671, 3.647, 0.81], [6.268, 4.476, 3.174], [5.973, 1.332, 7.354], [5.521, 7.222, 3.506], [6.205, 3.369, 9.167], [5.193, 2.267, 1.033], [2.95, 7.629, 3.053], [0.661, 1.096, 4.692], [8.729, 2.109, 5.609], [4.916, 8.974, 1.26], [5.58, 7.011, 7.723], [1.931, 8.237, 0.723], [8.234, 2.591, 0.123], [0.343, 5.835, 3.128], [4.327, 5.986, 1.58], [6.331, 2.021, 4.87], [2.857, 2.011, 6.279], [3.032, 5.108, 7.432], [7.258, 5.001, 7.53], [3.649, 5.497, 4.282], [5.054, 9.804, 7.741], [2.545, 10.553, 0.085], [0.192, 8.941, 8.894], [8.359, 6.531, 3.149], [3.924, 10.085, 3.806], [1.198, 7.447, 5.249], [8.37, 5.166, 1.015], [7.923, 7.325, 5.656], [10.038, 8.39, 3.583], [9.633, 10.508, 0.482], [1.055, 4.728, 5.873], [0.252, 2.423, 6.884], [3.081, 2.706, 9.087], [8.721, 3.077, 8.188], [5.108, 3.847, 6.523], [3.996, 2.688, 4.116], [9.914, 3.231, 2.921], [9.112, 4.711, 4.882], [10.025, 6.629, 6.883], [4.064, 8.209, 9.38], [2.307, 10.689, 8.243], [10.252, 9.927, 5.887], [9.436, 0.299, 3.233], [9.999, 7.481, 0.809], [4.76, 8.296, 5.83], [0.343, 3.625, 9.195], [1.279, 6.501, 9.098], [1.661, 3.285, 3.899], [7.622, 2.102, 2.712], [7.128, 7.98, 0.954], [2.839, 8.031, 7.26], [4.68, 0.843, 9.732], [0.788, 5.306, 0.506], [7.145, 10.101, 5.82], [1.395, 9.602, 3.216], [6.907, 10.696, 0.779], [7.836, 8.803, 8.262], [3.956, 5.541, 9.797], [6.872, 9.66, 3.153], [0.479, 2.186, 1.075], [7.663, 0.443, 8.883]], "Si": [[4.486, 8.251, 7.635], [4.167, 6.465, 3.101], [6.489, 9.378, 1.579], [10.25, 2.563, 8.336]], "Zr": [[3.065, 9.695, 1.903], [8.232, 4.478, 2.996], [5.161, 5.037, 8.211], [7.829, 0.758, 4.427], [3.926, 1.14, 7.844], [2.704, 1.103, 4.249], [1.001, 3.9, 2.022], [7.958, 4.394, 9.791], [1.365, 6.412, 7.027], [8.107, 6.874, 7.669], [5.616, 2.687, 2.993], [0.763, 7.619, 2.337], [6.515, 1.512, 10.233], [3.314, 1.758, 0.278], [5.069, 6.993, 0.037], [2.173, 4.515, 9.724], [9.308, 10.021, 9.401], [7.006, 2.93, 6.695], [2.903, 8.613, 5.008], [0.778, 0.386, 6.791], [9.822, 6.713, 4.794], [3.136, 4.017, 5.548], [10.593, 3.212, 5.009], [6.492, 8.373, 4.752], [2.111, 9.024, 9.51], [9.41, 1.483, 1.513]]}}, "run_times": ["melt and quench on the learned potential PET-MAD-S 1.6 (with VASP's single points, to correct its pressure), 6 runs (97 to 102 atoms): 2,856 to 6,950 s each on 4 vCPUs (AMD EPYC, Intel Xeon).", "r²SCAN+rVV10 relaxation in VASP, 6 runs (97 to 102 atoms): 197 to 1,417 s each on 16 vCPUs (AMD EPYC, Intel Xeon).", "r²SCAN response to a field in VASP, 4 runs (97 to 102 atoms): 1,440 to 2,478 s each on 16 vCPUs (AMD EPYC).", "r²SCAN+rVV10 force constants in VASP, 4 runs (97 to 102 atoms): 356 to 573 s each on 16 vCPUs (AMD EPYC, Intel Xeon).", "r²SCAN+rVV10 elastic constants in VASP, 6 runs (97 to 102 atoms): 635 to 807 s each on 16 vCPUs (AMD EPYC, Intel Xeon).", "HSE06 levels in VASP, 4 runs (97 to 102 atoms): 141 to 313 s each on 16 vCPUs (AMD EPYC, Intel Xeon).", "r²SCAN optical spectrum in VASP, 4 runs (97 to 102 atoms): 466 to 817 s each on 16 vCPUs (AMD EPYC, Intel Xeon)."]}